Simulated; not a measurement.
{"formula": "Sr3Mn2O5Cl2", "space_group": "I4/mmm", "property": "magnetic ground state among collinear orders", "method": {"name": "r²SCAN+U (U = 1.7 eV on Mn)", "program": "dft", "known_error": "On oxides and halides with a U in our tests, it told rightly whether a magnet has a net moment or is an antiferromagnet in 158 of 184, missed measured ordered moments by 0.3 μB on average, and gave an order to 10 of 11 that really have none. Its competing phases and elements may have used any of our builds. Put on one zero, their energies agreed within 0.13 meV per atom in nine of ten, but about one magnetic run in fifty ended in another state."}, "notes": ["The moments are spins alone, and a site's is that within a sphere whose radius is about 0.4 of its atom's shortest bond.", "The polarisation is averaged over about 0.1 eV."], "caution": "Some of these results are doubtful; see the notes after them.", "structure": {"cell": {"a": 3.955, "c": 23.821}, "sites": [["Sr", "2a", 0, 0, 0], ["Sr", "4e", 0, 0, 0.1553], ["Mn", "4e", 0, 0, 0.4195], ["O", "2b", 0, 0, 0.5], ["O", "8g", 0, 0.5, 0.0887], ["Cl", "4e", 0, 0, 0.2963]], "relaxed_in": "r²SCAN+U (U = 1.7 eV on Mn)", "starting_structure": "a guess, made by putting other elements into another crystal's structure, and relaxing or resizing it with learned potentials"}, "values": {"magnetic_order": "ferromagnetic", "kind_of_order_is_decided_in_this_method": false, "net_moment_μB_per_formula_unit": 8.0, "magnetisation_T": 0.5, "site_moments_μB": {"Mn": 3.43}, "spin_polarisation_at_fermi_level_percent": 100, "whole_band_gap_of_the_insulating_spin_eV": 3.86, "list_of_orders": [{"order": "parallel spins", "energy_meV_per_magnetic_atom": 0}, {"order": "spins opposed in none of the Mn–Mn pairs at 3.85 Å, none at 3.95 Å and all at 8.58 Å", "energy_meV_per_magnetic_atom": 0.0}, {"order": "spins opposed in all of the Mn–Mn pairs at 3.85 Å, none at 3.95 Å and none at 8.58 Å", "energy_meV_per_magnetic_atom": 68}, {"order": "spins opposed in all of the Mn–Mn pairs at 3.85 Å, none at 3.95 Å and all at 8.58 Å", "energy_meV_per_magnetic_atom": 69}, {"order": "spins opposed in all of the Mn–Mn pairs at 3.85 Å, all at 3.95 Å and half at 8.58 Å", "energy_meV_per_magnetic_atom": 110}]}, "ground_state": {"method": "r²SCAN+U", "program": "dft", "energy_above_hull_meV_per_atom": 1}, "notes_on_the_results": {"notes": ["By their coarse meshes of k-points, the list's energies can be several meV off.", "The magnetic order is undecided, since the lowest states are too close to rank with confidence. The values are for one of them. The pairs that O bridges at over 140° are Mn–O–Mn at 3.84 Å (180°) and 3.95 Å (169°).", "This is the lowest state found from eight collinear starts. The list's distances and energies, per Mn, are from rougher runs with fewer k-points, on the structure relaxed from parallel spins. The list leaves out further states, from +82 up.", "The Mn ions lie on a symmetry axis and, by a rough count from the net moment, may have their d level partly filled, and no run started from a Jahn–Teller distortion that alternates from ion to ion. So r²SCAN+U could have missed a gap that needs such a distortion, or an order of the orbitals or charges.", "The electrons with a U may settle in several states, and this is the lowest that a search found in this cell.", "It is a half-metal, with its gap in the minority spin.", "The crystal comes out as a metal with its U, which suits insulators: a U favours moments, and an order of charges or orbitals that would open a gap can be missed."]}}